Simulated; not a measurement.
{"formula": "NbMn4Ir", "space_group": "F-43m", "property": "Mössbauer parameters", "of": {"nucleus": "193Ir"}, "method": {"name": "r²SCAN", "program": "dft", "known_error": "These runs use the DFT code's usual PAW data, as the ground state did."}, "notes": ["The hyperfine field rests on the calculated magnetic order, leaves out its orbital and dipolar parts, which can be as large, and isn't given as a value. It has hardly been tested at this nucleus, and may be several times off.", "Spin–orbit coupling is left out, which can move the gradients at and beside Ir. In our tests it moved some heavy elements' by next to nothing, and Bi's in Bi₂Se₃ by over half.", "The gradients are those of the magnetic state, whose order, uneven filling of the orbitals or slight distortion can give a site a gradient or an asymmetry that the structure's symmetry forbids.", "The remaining notes are on the crystal's structure and ground state.", "r²SCAN can give a metal moments that are too large, or that the real one lacks, and can choose the wrong order."], "caution": "The crystal's structure or ground state is in some doubt; see the notes after the results.", "structure": {"cell": {"a": 6.915}, "sites": [["Nb", "4a", 0, 0, 0], ["Mn", "16e", 0.6234, 0.6234, 0.6234], ["Ir", "4c", 0.25, 0.25, 0.25]], "relaxed_in": "r²SCAN", "starting_structure": "a calculated one from the Alexandria database"}, "values": {"sites": {"Ir": {"isomer_shift_mm_per_s": 0.18, "quadrupole_splitting_mm_per_s": -0.41, "Vzz_1e21_V_per_m2": -2.65, "asymmetry": 0, "Vzz_axis": "along ⟨100⟩", "contact_hyperfine_field_T": null}}}, "ground_state": {"method": "r²SCAN", "program": "dft", "energy_above_hull_meV_per_atom": 181, "magnetic_order": "antiferromagnetic"}, "notes_on_the_results": {"notes": ["The parameters are for atoms at rest. Velocities are for the γ ray of 73 keV. The splitting has the sign of eQVzz, for the ground level's tabulated quadrupole moment Q of +751 mb (Stone, IAEA, INDC(NDS)-0833, 2021).", "At Ir the calculation gives a contact hyperfine field of size 12.5 T.", "By Löwdin's projections in the DFT code, Ir's d orbitals hold 8.03 electrons, and dxy + dx²−y² − (dxz + dyz)/2 − dz² is +0.03, with z along the axis of Vzz. These counts move charge from anions to cations, so they compare only between sites with like neighbours, and to about 0.03 electron. A positive imbalance makes Vzz more positive, but uneven p orbitals, which aren't counted, often outweigh it.", "The isomer shift is against Ir metal, from the density at the nucleus by a straight line that is fitted to the measured shifts of 7 sites. So few sites make the known error itself unsure, and five of them are complex ions, which we calculated in salts of our own choice.", "The structure's symmetry would allow no gradient at Ir, but the magnetic order, or a distortion too slight to be shown, breaks that symmetry.", "The remaining notes are on the crystal's structure and ground state.", "In its magnetic order, a distortion strains the crystal by up to 1.4% and shifts atoms by up to 0.05 Å, which is averaged out in the structure that is given."]}, "run_times": {"this_property": ["r²SCAN single point with electric field gradients (12 atoms, 1,134 k-points, spin-polarised): 14 min on 4 vCPUs (Intel Xeon).", "r²SCAN single point with electric field gradients on a coarser k-mesh as a check (12 atoms, 490 k-points, spin-polarised): 4.2 min on 4 vCPUs (Intel Xeon).", "r²SCAN single point (12 atoms, 512 k-points, spin-polarised): 33 s on 16 vCPUs (AMD EPYC).", "Together these used 82 vCPU-minutes."]}}